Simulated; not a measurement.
{"formula": "YAgSi", "space_group": "Pnma", "property": "electric field gradients and quadrupole couplings", "method": {"name": "r²SCAN", "program": "dft", "known_error": "In our tests on 74 crystals, 83 quadrupole couplings of various elements lay typically 10% from the measured ones, and within 25% four times in five, though small ones can be far off."}, "notes": ["The gradients are for atoms at rest. Vzz is the tensor's principal value of largest size."], "caution": "Some of these results are doubtful; see the notes after them.", "values": {"sites": {"Y": {"Vzz_1e21_V_per_m2": 2.71, "asymmetry": 0.61}, "Ag": {"Vzz_1e21_V_per_m2": -3.52, "asymmetry": 0.65, "Vzz_axis": "at 53° to its shortest bond (to Si)"}, "Si": {"Vzz_1e21_V_per_m2": 3.6, "asymmetry": 0.44}}}, "structure": {"cell": {"a": 7.133, "b": 4.213, "c": 8.01}, "sites": [["Y", "4c", 0.0223, 0.25, 0.1867], ["Ag", "4c", 0.1474, 0.25, 0.5606], ["Si", "4c", 0.2573, 0.25, 0.8803]], "relaxed_in": "r²SCAN", "starting_structure": "a calculated one from the Open Quantum Materials Database"}, "ground_state": {"method": "r²SCAN", "program": "dft", "energy_above_hull_meV_per_atom": 16, "magnetic_order": "none"}, "notes_on_the_results": {"notes": ["By Löwdin's projections, Ag's d orbitals hold 9.72 electrons, and dxy + dx²−y² − (dxz + dyz)/2 − dz² is +0.03, with z along the axis of Vzz. These counts move charge from anions to cations, so they compare only between sites with like neighbours, and to about 0.03 electron. A positive imbalance makes Vzz more positive, but uneven p orbitals, which aren't counted, often outweigh it.", "At Y and Si, a coarser mesh of k-points may change the gradient by up to a quarter, or by 0.04 × 10²¹ V/m² where it is small.", "The remaining notes are on the crystal's structure and ground state.", "The crystal lies 16 meV per atom above another structure of this formula, one from the Materials Project in space group P-62m."]}, "run_times": {"this_property": ["r²SCAN single point with electric field gradients (12 atoms, 792 k-points): 19 s on 16 vCPUs (Intel Xeon).", "r²SCAN single point with electric field gradients (12 atoms, 360 k-points): 37 s on 4 vCPUs (Intel Xeon).", "r²SCAN single point (12 atoms, 360 k-points): 64 s on 4 vCPUs (Intel Xeon).", "Together these used 12 vCPU-minutes."]}}